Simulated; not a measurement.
{"formula": "Ca2Si", "space_group": "Fm-3m", "property": "lattice thermal conductivity", "of": {"temperature_K": 300}, "method": {"name": "the phonons' Boltzmann equation with three-phonon, four-phonon and isotope scattering, and wave-like tunnelling between branches, on forces from r²SCAN", "program": "The DFT code, phono3py 4.13 and FourPhonon 1.3, with our own scripts for the force constants", "known_error": "In our test of r²SCAN near 300 K on 44 crystals that are bonded in three dimensions, it lay typically 13% above single crystals' measured values and 50% above polycrystals', and one in ten was off by a factor of 2."}, "notes": ["The conductivity is a mean over directions, for the perfect lattice as it is at 0 K, whether or not that survives to this temperature.", "The force constants were fitted to the forces in 70 randomly displaced supercells, with Born charges found by perturbation theory with r²SCAN.", "The strongest bonds set the cubic forces' share, which says little of a loosely held atom.", "The carriers' medians are weighted by the heat that each mode carries, and that of the free path needn't be the product of the other two. These medians follow whichever modes still carry the heat, so more scattering can raise them.", "Branches are counted from the lowest at each wavevector.", "The phonons' mesh has 4,913 wavevectors, and a listed mode's share of the heat is that of all its equivalent wavevectors together. The modes nearest Γ also stand for the longer waves that the mesh misses, so their shares, and those of the lowest frequencies, depend on the mesh.", "Tunnelling between branches is in the conductivity, and is left out of the shares of the heat and of the medians.", "Wavevectors q are in the reciprocal axes of the conventional cell."], "structure": {"cell": {"a": 7.16}, "sites": [["Ca", "8c", 0.25, 0.25, 0.25], ["Si", "4a", 0, 0, 0]], "relaxed_in": "r²SCAN", "starting_structure": "a calculated one from the Materials Project"}, "values": {"conductivity_W_per_m_K": 8.9, "isotopically_pure_conductivity_W_per_m_K": 9.2, "conductivity_in_100_nm_grains_W_per_m_K": 5.9, "frequency_below_which_heat_is_carried_in_100_nm_grains_cm-1": {"50%": 106, "90%": 179}, "percent_of_heat_by_the_lowest_three_branches_in_100_nm_grains": 75, "lattice_thermal_diffusivity_mm2_per_s": 7.0, "isochoric_heat_capacity_MJ_per_m3_K": 1.27, "heat_carriers": {"median_free_path_nm": 39, "median_speed_km_per_s": 3.8, "median_lifetime_ps": 9.4, "percent_of_heat_capacity_that_carries_half_the_heat": 2.5}, "frequency_below_which_heat_is_carried_cm-1": {"50%": 87, "90%": 168}, "percent_of_heat_by_frequency_cm-1": {"0 to 20": 7, "20 to 40": 13, "40 to 60": 12, "60 to 80": 14, "80 to 100": 15, "100 to 120": 12, "120 to 140": 7, "140 to 160": 7, "160 to 180": 8, "180 to 200": 3, "over 200": 4}, "percent_of_heat_by_branch": {"1": 18, "2": 35, "3": 30, "4": 10, "5": 3, "6": 3, "7 to 9": 2}, "modes_that_carry_the_most_heat": [{"branch": 3, "at": "q = (2/17, 0, 0)", "equivalent_wavevectors": 6, "frequency_cm-1": 37, "speed_km_per_s": 6.7, "lifetime_ps": 66, "percent_of_heat": 3.1}, {"branch": 2, "at": "q = (1/17, 1/17, 1/17)", "equivalent_wavevectors": 8, "frequency_cm-1": 19, "speed_km_per_s": 4.0, "lifetime_ps": 120, "percent_of_heat": 2.9}, {"branch": 1, "at": "q = (1/17, 1/17, 1/17)", "equivalent_wavevectors": 8, "frequency_cm-1": 19, "speed_km_per_s": 4.0, "lifetime_ps": 120, "percent_of_heat": 2.9}, {"branch": 3, "at": "q = (1/17, 1/17, 1/17)", "equivalent_wavevectors": 8, "frequency_cm-1": 28, "speed_km_per_s": 5.8, "lifetime_ps": 52, "percent_of_heat": 2.7}, {"branch": 3, "at": "q = (3/17, 1/17, 1/17)", "equivalent_wavevectors": 24, "frequency_cm-1": 58, "speed_km_per_s": 6.3, "lifetime_ps": 21, "percent_of_heat": 2.6}, {"branch": 2, "at": "q = (2/17, 2/17, 0)", "equivalent_wavevectors": 12, "frequency_cm-1": 34, "speed_km_per_s": 4.3, "lifetime_ps": 67, "percent_of_heat": 2.2}, {"branch": 2, "at": "q = (3/17, 3/17, 1/17)", "equivalent_wavevectors": 24, "frequency_cm-1": 51, "speed_km_per_s": 4.1, "lifetime_ps": 40, "percent_of_heat": 1.9}, {"branch": 2, "at": "q = (5/17, 3/17, 1/17)", "equivalent_wavevectors": 48, "frequency_cm-1": 64, "speed_km_per_s": 4.2, "lifetime_ps": 16, "percent_of_heat": 1.5}], "heat_capacity_weighted_anharmonic_linewidth_percent_of_frequency": 2.1, "cubic_forces_at_classical_thermal_displacements_percent_of_harmonic": 18, "four_phonon_percent_of_heat_carrying_phonons_scattering": 5, "tunnelling_percent_of_conductivity": 2}, "ground_state": {"method": "r²SCAN", "program": "dft", "energy_above_hull_meV_per_atom": 0, "magnetic_order": "none"}, "notes_on_the_results": {"notes": ["The conductivity would be 6% higher without four-phonon scattering, and unchanged in the relaxation-time approximation.", "Our own correction for the longest sound waves, which phono3py's mesh samples poorly, gives 7% of the conductivity.", "The grains' walls are taken to scatter every phonon. The conductivity in grains includes 0.17 W/(m K) of tunnelling, which was calculated again with the walls' scattering added to the modes' widths.", "By the fitted force constants, the lowest optical mode at Γ is 194 cm⁻¹, with 100% of its kinetic energy on Ca; and the lowest mode of the waves that double the cell, at X, is 79 cm⁻¹, moving the atoms mostly along the wavevector, with 100% of its kinetic energy on Ca. A mode can be low because its atoms are heavy, so these shares needn't show which atom is held most loosely.", "A separate calculation of its harmonic spectrum, by frozen waves, found no imaginary mode at its own wavevectors.", "The remaining notes are on the crystal's structure and ground state.", "At its size, the gap in r²SCAN is typically 20 to 40% too narrow, by our tests, and can be under half the real one."]}, "run_times": {"this_property": ["Drawing of randomly displaced supercells: 1 s on 4 vCPUs (AMD EPYC).", "r²SCAN single point, 62 runs: from 7 s (18 atoms, 2×2×2 k-mesh) to 37 s (30 atoms, 8 k-points) on 4 vCPUs (Intel Xeon), summing to 22 min.", "r²SCAN single point, 12 runs: from 12 s (30 atoms, 18 k-points) to 23 s (30 atoms, 30 k-points) on 16 vCPUs (Intel Xeon), summing to 3.3 min.", "r²SCAN DFPT permittivity and Born charges with their ground state (3 atoms, 432 k-points, further k-points of its own for the field's response): 14 s on 4 vCPUs (Intel Xeon).", "phono3py and FourPhonon, phonon Boltzmann transport with three-phonon scattering and randomly sampled four-phonon processes, after a fit of force constants to given forces (3 atoms, 4,913 three-phonon q-points): 91 s on 16 vCPUs (AMD EPYC).", "Together these used 2.7 vCPU-hours."]}}